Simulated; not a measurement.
{"formula": "Fr2AgCoF6", "space_group": "Immm", "property": "Bader charges", "method": {"name": "r²SCAN+U (U = 2.3 eV on Co), with Bader's analysis of the density", "program": "our DFT code", "known_error": "In our tests on over 100 crystals, our DFT code's and VASP's mean charges of an element differed by 0.01 e in the median, and by about 0.3 e at most, in perchlorates, where our DFT code's match a calculation with all the electrons."}, "notes": ["A Bader charge is not an oxidation state: in a salt it's usually smaller, and in an alloy it also counts how the atoms share the space.", "Our own script averages the atoms' charges, and gives any maximum of the density on a bond between two like atoms of a non-metal or metalloid to those atoms.", "The values leave out spin–orbit coupling.", "The remaining notes are on the crystal's structure and ground state.", "Nearly all the compounds of Fr from which the hull is built are copies of like elements' compounds, so a missing competing phase is likelier than usual.", "In our tests on five chlorides and bromides, the gap in r²SCAN with a U was up to 1.5 eV too narrow. We have tested no fluoride, whose gap may be several eV too narrow.", "r²SCAN+U can choose the wrong magnetic order, or give one to a crystal that really has none.", "With a U, an order of the d orbitals can distort a crystal far more than it really does."], "structure": {"cell": {"a": 6.341, "b": 6.371, "c": 8.741}, "sites": [["Fr", "4i", 0, 0, 0.2516], ["Ag", "2b", 0, 0.5, 0.5], ["Co", "2d", 0.5, 0, 0.5], ["F", "4j", 0.5, 0, 0.2731], ["F", "8n", 0.2113, 0.2832, 0]], "relaxed_in": "r²SCAN+U (U = 2.3 eV on Co)", "starting_structure": "a guess, made by putting other elements into another crystal's structure, with its cell estimated from like compounds, by learned potentials and a fit to DFT's volumes"}, "values": {"mean_charges_e": {"Fr": 0.94, "Ag": 0.82, "Co": 1.95, "F": -0.78}, "mean_basin_volumes_Å3": {"Fr": 33.8, "Ag": 19.3, "Co": 7.3, "F": 13.7}}, "ground_state": {"method": "r²SCAN+U", "program": "our DFT code", "energy_above_hull_meV_per_atom": 0, "magnetic_order": "antiferromagnetic"}, "notes_on_the_results": {"notes": ["The remaining notes are on the crystal's structure and ground state.", "The crystal's structure is within 0.1 Å of space group I4/mmm.", "The crystal's relaxation began in space group Fm-3m with 10 atoms in the primitive cell, and didn't keep that symmetry."]}, "run_times": {"this_property": ["Our DFT code, r²SCAN+U single point with Bader charges (20 atoms, 108 k-points, spin-polarised): 32 s on 16 vCPUs (Intel Xeon)."]}}